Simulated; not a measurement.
{"formula": "InP", "space_group": "F-43m", "property": "the formation energy and the cohesive energy", "method": {"name": "the RPA on formation and cohesion, starting from the crystal as relaxed in r²SCAN+rVV10", "program": "VASP 6.6.1", "as_run": ["VASP calculated the energy by the RPA, with exact exchange, on r²SCAN's orbitals, for the structure that r²SCAN+rVV10 relaxed, and moved no atom."], "by_quantity": ["formation energy, cohesive energy: RPA"], "in_general": "Exact exchange plus correlation in the random-phase approximation (RPA), on r²SCAN's orbitals, for the relaxed crystal, its elements and most free atoms, without vibrations. It takes metals and magnets. In our tests it missed 41 measured formation enthalpies by 0.05 eV per atom on average, and r²SCAN by 0.07. Twelve light insulators' cohesive energies were 0.1 to 0.4 eV per atom below the measurements in Goldzak et al. (2022). VASP gives the exchange and correlation energies. In a second check, our DFT code repeats them for the crystal and most elements, but no free atom. Our own scripts combine and extrapolate runs with several cutoffs, k-meshes, boxes and frozen cores.", "caveats": ["The error is judged from the changes with the k-mesh and from tests against a second program. The cohesive energy's error also has an allowance for the free atoms, which is largest, and partly a guess, for an open d shell. Both errors leave out the RPA's own error.", "The RPA's orbitals, r²SCAN's and not PBEsol's, were chosen here partly because they matched measured energies and volumes slightly better, in tests that may have included this crystal."]}, "notes": ["VASP calculated the energy by the RPA, with exact exchange, on r²SCAN's orbitals, for the structure that r²SCAN+rVV10 relaxed, and moved no atom.", "The error is judged from the changes with the k-mesh and from tests against a second program. The cohesive energy's error also has an allowance for the free atoms, which is largest, and partly a guess, for an open d shell. Both errors leave out the RPA's own error. Between two forms of one formula the elements cancel, which usually leaves an error of 0.01 to 0.025 eV per atom. The calculations went as far as 125 k-points for InP."], "values": {"formation_energy_by_the_RPA_in_eV_per_atom": -0.31, "cohesive_energy_by_the_RPA_in_eV_per_atom": 3.22}, "structure": {"cell": {"a": 5.886}, "sites": [["In", "4a", 0, 0, 0], ["P", "4c", 0.25, 0.25, 0.25]], "relaxed_in": "r²SCAN+rVV10", "starting_structure": "a measured one from the Crystallography Open Database"}, "notes_on_the_results": {"notes": ["Formation energy by the RPA: −0.31 ± 0.03 eV per atom, from fcc In (space group Fm-3m) and black P (space group Cmce), whose energies were found beforehand. Solid In and P are as r²SCAN+rVV10 relaxed them.", "r²SCAN+rVV10 itself gives a formation energy of −0.353 eV per atom.", "Cohesive energy by the RPA: 3.22 ± 0.06 eV per atom, from free atoms, without zero-point motion. For comparison, it gives 2.47 for fcc In and 3.34 for black P, in eV per atom.", "r²SCAN+rVV10 itself gives a cohesive energy of 3.45 eV per atom. All of these leave out spin–orbit coupling, which lowers a free atom of In, whose shell is open. That alone would make a measured cohesive energy lower, by up to about 0.10 eV per atom."], "on_the_method": {"uncertainty_of_the_calculation": {"formation energy": "0.03 eV per atom", "cohesive energy": "0.06 eV per atom"}}}, "run_times": {"this_calculation": ["Choice of k-meshes: 1 s on 4 vCPUs (AMD EPYC).", "VASP, r²SCAN ground state, 4 runs (2 atoms): from 18 s (3×3×3 k-mesh) to 34 s (4×4×4 k-mesh) on 16 vCPUs, summing to 91 s.", "VASP, RPA@r²SCAN total energy with its ground state (2 atoms, 4×4×4 k-mesh, 400 eV cutoff, all bands, 267 eV response cutoff): 2.2 min on 16 vCPUs (AMD EPYC).", "VASP, EXX@r²SCAN energy with its ground state, 2 runs (2 atoms, 3×3×3 k-mesh): 9 to 16 s each on 16 vCPUs (AMD EPYC).", "VASP, RPA@r²SCAN total energy at reduced cutoffs with its ground state, 2 runs (2 atoms, 320 eV cutoff, bands to 220 eV, 150 eV response cutoff): 47 s (4×4×4 k-mesh) and 98 s (5×5×5 k-mesh) on 16 vCPUs (AMD EPYC).", "Together these used 1.7 vCPU-hours."]}}